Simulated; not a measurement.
{"material": "amorphous SiO₂/largely crystalline HfO₂ with an oxide layer of 75% Nb and 25% Sc", "family": "dipole layers between amorphous silica and largely crystalline hafnia", "design": {"dopant": "Sc", "codopant": "Nb", "share": 75}, "added_cations_1e14_per_cm2": {"Nb": 5.44, "Sc": 1.81}, "method": "Learned potentials made this structure. NEP89 quenched the two films, and PET-MAD relaxed them, and then, with every mass set to 25 u, melted the middle of the stack at 5000 K, held it at 3200 K for 4.5 ps, cooled it to 1400 K in 9 ps and then to 100 K, and relaxed it. r²SCAN at 500 eV (PAW, Γ point, dipole correction) then relaxed it for up to 12 steps, towards 0.12 eV/Å. Atoms tagged 0 stayed where the potentials put them, and those tagged 2 moved as one body. The undoped stacks' and crystalline oxides' values were calculated beforehand in the DFT code, with the same PAW files. A threshold shift is the vacuum step of a blank, which is the same stack with a layer of HfO₂, less this stack's.", "check_against_measurements": "This method missed its check: for six elements, differences between mean shifts were 0.32 V off, where 0.25 was allowed and predicting no change gives 0.44. That supports a large change's direction, and not its size. The other quantities are unchecked. No measured shift was compared for Nb. Measured with Sc alone, in other stacks: −0.05 V for a whole film of its oxide, with fixed charge taken out (Adachi et al., ECS Transactions 11(4), 157, 2007).", "limits": "There is no silicon channel, gate metal or fixed charge, and the layer was put at the interface by hand. The potentials have no explicit long-range electrostatics. PET-MAD's energies favour large dipoles more than r²SCAN's do, so it probably exaggerates differences between layers. The slab's free faces can set its gap. The melt's height is fixed by an assumed volume for each oxide, which the added thickness mostly repeats.", "note": "This is one small glass. Its step scatters from glass to glass by 0.6 to 1.2 V, depending on the layer, so only the mean of many is a prediction. A state's shares are as the DFT code divides it among the atoms, and another division would give other shares.", "zero_of_the_shifts": "The blank only adds HfO₂ to HfO₂, which should shift nothing, yet its vacuum step lies 0.26 ± 0.05 V from that of the stack with no layer, for an unknown cause. So the zero of these shifts is unsure by about that much, and those from the blank were mostly more negative than the measured ones. This layer's mean shift is negative from the blank and positive from the stack with no layer, so the calculation doesn't show which way it moves a threshold.", "threshold_shift_of_all_cells_V": {"mean": -0.205, "standard_error": 0.066, "cells": 126, "mean_from_the_stack_with_no_layer": 0.056}, "r2SCAN": {"vacuum_step_hafnia_less_silica_eV": -2.82, "slab_gap_eV": 2.426, "highest_filled_state_shares": {"O": 0.95, "Si": 0.03, "Hf": 0.0, "Nb": 0.0, "Sc": 0.02}, "lowest_empty_state_shares": {"O": 0.31, "Si": 0.0, "Hf": 0.06, "Nb": 0.62, "Sc": 0.0}, "threshold_shift_V": 1.822, "largest_force_left_eV_per_angstrom": 0.192, "dopants": {"Nb": {"effective_coordination_number": 4.66, "oxygen_bond_angstrom": 1.916, "share_of_its_oxygens_on_Si": 0.24, "share_of_its_oxygens_on_Hf": 0.66}, "Sc": {"effective_coordination_number": 4.14, "oxygen_bond_angstrom": 1.994, "share_of_its_oxygens_on_Si": 0.44, "share_of_its_oxygens_on_Hf": 0.33}}, "Si_O_Si_bridges": 42, "oxygens_on_one_Si": 12, "O_O_bonds": 0}, "structure_from_the_learned_potentials": {"cell_angstrom": [10.5, 10.5, 30.0], "elements": "O O Si Si Si Si O Si O O O Si O O O O O O O O Si Si Si Si O O O O O O O Si O O O O O O Si O Si O O O Si Si Si Si O O Si Si Si O O O Si O O O O O O Si Si Si O O O O O O Hf O O O Hf O Hf O O Hf Hf O Hf O O O O Hf O Hf Hf O O O O O O O O O O O O O O O O Hf O O Hf Hf O Hf O O O O Hf Hf Hf O Hf Hf Hf Hf O O O O O O Hf O O O O Hf Hf O O Hf O Nb O O Nb Sc O O O O Nb O O O O Nb O O O O O O O Nb Nb Sc", "tags": "01000011111001110101001001000010001001101101101111101111101100010011000011211122222122212221112211222121211111121222211212121221121122211211212111111111111111111111111111", "positions_angstrom": [[1.488, 1.186, 7.188], [2.563, 7.855, 13.207], [5.208, 3.607, 6.532], [2.001, 6.512, 8.753], [0.108, 1.765, 7.883], [2.524, 10.424, 6.962], [9.002, 2.661, 11.166], [5.336, 8.533, 11.296], [2.287, 9.789, 17.152], [4.748, 7.194, 11.92], [6.824, 0.474, 10.627], [10.142, 4.735, 8.183], [2.964, 9.984, 8.481], [0.624, 8.64, 11.826], [6.879, 8.355, 10.797], [0.376, 0.86, 11.9], [0.076, 7.246, 5.389], [5.386, 0.035, 17.264], [6.92, 10.474, 6.401], [6.217, 7.133, 16.768], [5.449, 0.636, 6.735], [6.545, 5.991, 6.674], [4.625, 5.556, 11.88], [3.738, 6.014, 6.397], [5.057, 3.62, 8.149], [5.844, 1.621, 12.932], [7.717, 6.801, 5.918], [5.443, 2.107, 6.055], [2.614, 6.814, 5.565], [1.752, 9.341, 6.03], [2.127, 7.091, 10.317], [5.653, 4.68, 9.212], [9.348, 0.839, 7.373], [1.266, 7.563, 7.757], [9.101, 9.775, 10.875], [9.539, 5.99, 7.362], [3.376, 6.123, 7.982], [4.651, 5.267, 10.277], [8.272, 4.033, 10.622], [9.103, 8.836, 6.504], [4.739, 6.424, 16.892], [4.279, 1.147, 10.652], [10.342, 3.314, 7.402], [0.349, 1.828, 9.487], [5.57, 0.741, 11.632], [9.23, 7.217, 6.318], [1.677, 4.53, 12.66], [10.159, 9.91, 12.066], [3.195, 4.953, 12.265], [9.11, 4.47, 9.335], [0.074, 2.224, 11.062], [4.172, 0.146, 9.36], [10.097, 10.138, 15.011], [7.104, 1.68, 15.641], [8.37, 5.193, 11.706], [9.436, 9.884, 13.531], [1.589, 7.354, 11.89], [7.96, 9.428, 8.598], [1.031, 3.406, 11.646], [4.549, 9.176, 10.045], [6.523, 4.466, 6.106], [3.907, 4.44, 5.969], [3.986, 0.092, 6.215], [7.675, 9.642, 10.187], [1.427, 7.761, 6.14], [8.323, 10.082, 7.171], [5.725, 4.985, 12.871], [0.898, 5.973, 12.408], [5.176, 6.732, 6.207], [1.083, 5.178, 8.793], [6.45, 5.825, 8.325], [5.37, 0.556, 8.354], [7.321, 1.834, 20.529], [0.245, 2.854, 18.811], [7.443, 4.256, 22.789], [9.209, 5.682, 20.914], [1.942, 3.899, 18.584], [7.643, 0.499, 18.99], [7.444, 8.036, 24.168], [0.448, 6.79, 22.586], [3.944, 4.261, 22.798], [5.694, 5.372, 23.072], [3.942, 8.039, 24.174], [5.592, 5.602, 20.937], [5.694, 0.128, 23.081], [0.444, 4.26, 22.798], [9.193, 1.491, 24.561], [2.481, 2.577, 17.157], [2.193, 1.495, 24.568], [3.943, 2.791, 24.192], [5.694, 1.493, 24.558], [7.542, 7.069, 20.421], [9.067, 4.231, 19.092], [9.123, 0.354, 20.972], [2.194, 9.188, 24.605], [2.194, 3.94, 24.611], [3.906, 9.996, 15.025], [9.323, 8.235, 20.517], [9.19, 3.936, 24.61], [0.446, 9.514, 22.788], [3.936, 1.542, 22.605], [7.094, 3.178, 18.959], [2.192, 6.745, 24.552], [3.61, 0.734, 18.965], [7.442, 1.538, 22.603], [2.176, 8.177, 20.696], [0.309, 5.392, 18.961], [5.822, 8.12, 20.622], [2.108, 0.401, 20.93], [5.747, 9.716, 19.039], [4.303, 1.997, 15.364], [3.932, 6.79, 22.588], [3.55, 0.788, 16.856], [0.446, 8.038, 24.173], [5.696, 9.184, 24.6], [2.194, 0.134, 23.086], [7.444, 9.51, 22.782], [8.923, 3.694, 17.147], [9.301, 9.24, 16.131], [3.942, 9.515, 22.788], [0.407, 1.705, 20.469], [0.443, 2.791, 24.193], [3.976, 7.127, 20.426], [9.195, 6.741, 24.54], [2.184, 9.587, 19.166], [9.194, 5.371, 23.072], [2.193, 5.378, 23.077], [3.82, 1.933, 20.543], [5.625, 3.007, 20.894], [5.697, 3.937, 24.611], [9.086, 2.884, 20.647], [1.09, 7.465, 15.612], [5.692, 6.744, 24.539], [0.445, 1.543, 22.606], [7.444, 2.789, 24.189], [6.764, 9.382, 15.08], [0.251, 0.086, 19.03], [9.192, 9.181, 24.598], [4.02, 3.555, 19.082], [5.668, 0.618, 14.672], [9.195, 0.128, 23.081], [2.306, 5.675, 20.78], [7.442, 6.784, 22.584], [0.608, 6.799, 20.464], [4.004, 8.642, 19.026], [0.52, 6.646, 17.126], [1.176, 9.858, 14.744], [4.636, 4.955, 16.259], [7.693, 8.006, 15.854], [3.159, 3.765, 15.579], [3.683, 7.432, 16.164], [0.798, 7.906, 18.599], [6.753, 3.811, 10.082], [9.228, 6.609, 16.919], [5.697, 4.418, 19.426], [7.558, 8.553, 18.761], [5.668, 0.426, 20.768], [9.974, 1.213, 15.45], [7.934, 6.972, 14.428], [9.063, 9.749, 19.361], [8.564, 3.737, 14.283], [1.788, 4.009, 14.175], [2.06, 2.915, 20.55], [7.367, 5.6, 19.066], [1.806, 5.143, 16.971], [4.571, 6.1, 18.596], [5.282, 9.776, 12.399], [2.61, 8.591, 14.97], [8.68, 2.598, 15.665], [7.568, 5.254, 13.409]]}, "structure_after_r2SCAN": {"cell_angstrom": [10.5, 10.5, 30.0], "elements": "O O Si Si Si Si O Si O O O Si O O O O O O O O Si Si Si Si O O O O O O O Si O O O O O O Si O Si O O O Si Si Si Si O O Si Si Si O O O Si O O O O O O Si Si Si O O O O O O Hf O O O Hf O Hf O O Hf Hf O Hf O O O O Hf O Hf Hf O O O O O O O O O O O O O O O O Hf O O Hf Hf O Hf O O O O Hf Hf Hf O Hf Hf Hf Hf O O O O O O Hf O O O O Hf Hf O O Hf O Nb O O Nb Sc O O O O Nb O O O O Nb O O O O O O O Nb Nb Sc", "tags": "01000011111001110101001001000010001001101101101111101111101100010011000011211122222122212221112211222121211111121222211212121221121122211211212111111111111111111111111111", "positions_angstrom": [[1.488, 1.186, 7.188], [2.428, 7.829, 13.015], [5.208, 3.607, 6.532], [2.001, 6.512, 8.753], [0.108, 1.765, 7.883], [2.524, 10.424, 6.962], [8.954, 2.682, 11.166], [5.34, 8.577, 11.318], [2.104, 9.514, 16.716], [4.747, 7.237, 11.936], [6.778, 0.52, 10.552], [10.142, 4.735, 8.183], [2.964, 9.984, 8.481], [0.451, 8.661, 11.787], [6.883, 8.409, 10.83], [0.284, 0.911, 12.002], [0.076, 7.246, 5.389], [5.044, 0.032, 16.826], [6.92, 10.474, 6.401], [5.887, 6.945, 16.26], [5.449, 0.636, 6.735], [6.545, 5.991, 6.674], [4.519, 5.609, 11.84], [3.738, 6.014, 6.397], [5.057, 3.62, 8.149], [5.85, 1.699, 12.858], [7.717, 6.801, 5.918], [5.443, 2.107, 6.055], [2.614, 6.814, 5.565], [1.752, 9.341, 6.03], [2.092, 7.153, 10.27], [5.653, 4.68, 9.212], [9.348, 0.839, 7.373], [1.266, 7.563, 7.757], [9.043, 9.94, 10.859], [9.539, 5.99, 7.362], [3.376, 6.123, 7.982], [4.631, 5.297, 10.256], [8.234, 4.033, 10.58], [9.103, 8.836, 6.504], [4.445, 6.212, 16.467], [4.234, 1.173, 10.632], [10.342, 3.314, 7.402], [0.284, 1.73, 9.49], [5.56, 0.826, 11.566], [9.23, 7.217, 6.318], [1.513, 4.576, 12.437], [10.044, 9.956, 12.094], [3.053, 5.064, 12.21], [9.093, 4.445, 9.311], [0.003, 2.198, 11.026], [4.172, 0.146, 9.36], [9.924, 10.166, 14.983], [6.878, 1.693, 15.472], [8.255, 5.265, 11.59], [9.227, 9.851, 13.535], [1.42, 7.379, 11.762], [7.96, 9.428, 8.598], [1.006, 3.424, 11.399], [4.54, 9.194, 10.072], [6.523, 4.466, 6.106], [3.907, 4.44, 5.969], [3.986, 0.092, 6.215], [7.645, 9.689, 10.16], [1.427, 7.761, 6.14], [8.323, 10.082, 7.171], [5.563, 4.97, 12.845], [0.699, 5.987, 12.194], [5.176, 6.732, 6.207], [1.083, 5.178, 8.793], [6.45, 5.825, 8.325], [5.37, 0.556, 8.354], [7.059, 1.608, 19.965], [-0.132, 2.704, 18.328], [7.107, 4.055, 22.231], [8.885, 5.555, 20.383], [1.582, 3.769, 18.168], [7.37, 0.335, 18.346], [7.108, 7.836, 23.61], [0.112, 6.589, 22.029], [3.607, 4.061, 22.241], [5.358, 5.172, 22.514], [3.605, 7.839, 23.616], [5.212, 5.377, 20.419], [5.358, -0.073, 22.523], [0.107, 4.06, 22.24], [8.857, 1.29, 24.003], [2.106, 2.444, 16.719], [1.856, 1.295, 24.01], [3.607, 2.591, 23.634], [5.357, 1.292, 24.0], [7.278, 6.958, 19.843], [8.742, 4.115, 18.679], [8.793, 0.146, 20.327], [1.857, 8.987, 24.047], [1.857, 3.739, 24.054], [3.722, 9.863, 14.676], [9.066, 8.081, 19.682], [8.854, 3.735, 24.052], [0.11, 9.314, 22.23], [3.6, 1.342, 22.047], [6.825, 3.003, 18.444], [1.856, 6.545, 23.994], [3.22, 0.592, 18.471], [7.106, 1.337, 22.045], [1.884, 7.996, 20.253], [-0.015, 5.236, 18.467], [5.55, 7.93, 20.106], [1.782, 0.215, 20.435], [5.445, 9.554, 18.493], [4.017, 1.882, 14.993], [3.595, 6.59, 22.03], [3.155, 0.694, 16.395], [0.109, 7.837, 23.615], [5.359, 8.983, 24.042], [1.857, -0.067, 22.528], [7.107, 9.31, 22.224], [8.664, 3.854, 16.695], [9.146, 9.361, 16.279], [3.606, 9.314, 22.231], [0.043, 1.492, 19.933], [0.107, 2.59, 23.635], [3.689, 6.942, 19.912], [8.858, 6.54, 23.982], [1.906, 9.397, 18.727], [8.857, 5.171, 22.514], [1.857, 5.177, 22.519], [3.488, 1.786, 20.018], [5.337, 2.807, 20.355], [5.36, 3.737, 24.053], [8.759, 2.723, 20.206], [0.713, 7.401, 15.151], [5.355, 6.543, 23.981], [0.109, 1.342, 22.048], [7.107, 2.588, 23.631], [6.704, 9.381, 15.024], [0.028, -0.068, 18.487], [8.856, 8.98, 24.04], [3.684, 3.388, 18.586], [5.523, 0.527, 14.488], [8.859, -0.073, 22.524], [1.99, 5.47, 20.189], [7.106, 6.584, 22.027], [0.315, 6.658, 19.917], [3.73, 8.489, 18.562], [0.275, 6.484, 16.625], [0.978, 9.907, 14.595], [4.438, 4.72, 15.906], [7.46, 7.862, 15.704], [2.902, 3.626, 15.2], [3.346, 7.205, 15.813], [0.718, 7.674, 18.074], [6.715, 3.774, 10.074], [8.94, 6.648, 16.637], [5.381, 4.206, 18.914], [7.164, 8.377, 18.098], [5.368, 0.24, 20.203], [9.793, 1.236, 15.377], [7.82, 7.004, 14.187], [8.796, 9.601, 18.466], [8.393, 3.611, 13.903], [1.468, 3.991, 13.924], [1.711, 2.722, 20.052], [7.014, 5.448, 18.583], [1.591, 5.027, 16.556], [4.269, 5.94, 18.134], [5.303, 9.857, 12.396], [2.393, 8.543, 14.767], [8.454, 2.59, 15.365], [7.422, 5.251, 13.263]]}, "run_times": ["melt and quench of 2 cells with the learned potential PET-MAD, 64 runs (170 atoms): 2,147 to 6,907 s each on 4 vCPUs (AMD EPYC, Intel Xeon).", "r²SCAN relaxation, 126 runs (170 atoms): 148 to 974 s each on 16 vCPUs (AMD EPYC, Intel Xeon).", "HSE06 single point, 4 runs (170 atoms): 543 to 800 s each on 16 vCPUs (AMD EPYC, Intel Xeon)."]}